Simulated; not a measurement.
{"formula": "Cu", "space_group": "Fm-3m", "property": "relaxed structure and ground state", "method": {"name": "SCAN", "program": "VASP 6.6.1", "in_general": "The crystal is relaxed with density functional theory in VASP, a plane-wave PAW code, using SCAN, a meta-GGA functional, with spin. DFT starts from a learned potential's guess (PET-MAD or PET-OMat) where that lies near the starting structure, and from the starting structure too where the guess goes far. A few collinear magnetic orders are tried wherever a moment survives, and the relaxation keeps the starting symmetry unless such an order lowers it. All this is at 0 K, for perfectly ordered crystals, without zero-point energy, spin–orbit coupling, a Hubbard U or long-range dispersion forces. VASP gives the energies, forces and stresses, and our own optimiser moves the atoms and the cell, with the stress corrected for the finite cutoff."}, "structure": {"cell": {"a": 3.564}, "sites": [["Cu", "4a", 0, 0, 0]], "relaxed_in": "SCAN", "starting_structure": "a measured one from the Crystallography Open Database", "before_relaxation": {"space_group": "Fm-3m", "cell": {"a": 3.613}, "sites": [["Cu", "4a", 0, 0, 0]]}}, "values": {"volume_Å3_per_atom": 11.32, "density_g_per_cm3": 9.32, "formation_energy_eV_per_atom": 0.0, "band_gap_eV": 0.0, "magnetic_order": "none"}, "measured": ["Measured at 293 K: a = 3.613 Å (Suh et al., Journal of Materials Science, 1988; COD 9013014). The relaxed volume is 4.0% smaller."], "notes_on_the_results": {"notes": ["Relaxed Cu: space group Fm-3m, 1 atom in the primitive cell, 11.32 Å³ per atom, 9.32 g/cm³", "Neighbours: Cu has 12 Cu at 2.52 Å [cuboctahedron].", "Formation energy: 0.000 eV per atom, from fcc Cu (space group Fm-3m).", "Magnetism: no moments. No lower state came from starting with parallel spins.", "Band gap (SCAN): none, so it is a metal. The density of states at the Fermi level, averaged over about 0.1 eV, is 0.29 per eV per atom."]}, "run_times": {"this_calculation": ["VASP, SCAN single point, 3 runs (1 atom, light settings): from 19 s (15×15×15 k-mesh) to 33 s (15×15×15 k-mesh, spin-polarised) on 4 vCPUs, summing to 78 s.", "The learned potential PET-OMat, finite-difference Hessian to precondition DFT's relaxation, 2 runs (1 atom): 8 to 13 s each on 4 vCPUs.", "VASP, SCAN relaxation, 2 runs (1 atom, 3 steps): 80 s (16×16×16 k-mesh) and 2.1 min (21×21×21 k-mesh) on 4 vCPUs.", "VASP, SCAN single point with band energies (1 atom, 16×16×16 k-mesh, bands at 298 k-points): 68 s on 4 vCPUs (AMD EPYC).", "Together these used 25 vCPU-minutes."]}}